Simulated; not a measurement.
{"material": "C2/c Cu₆Sn₅(110) on Im-3m Fe(100)", "family": "joints between two conductors", "design": {"substrate": "Fe", "film": "Cu6Sn5", "fit": 1}, "method": "One abrupt interface between two stoichiometric slabs in vacuum, at 0 K, with the film strained to the substrate. Indices are on the axes of each space group's standard setting. Each crystal was relaxed beforehand in r²SCAN+rVV10 in VASP. The learned potential PET-MAD ranked its faces and endings, and with D3 chose the arrangement, and but for magnetic metals and some other magnets set the film's thinning and inner displacements and each slab's far face, which DFT holds as they are. r²SCAN+rVV10 in our DFT code (PAW, 480 eV, dipole correction) relaxed up to 6 Å on each side of the interface, and the same atoms of each slab alone, for up to three pairs of endings. The values are those of the pair with the highest work of separation less the cost of its two cuts, which is the potential's less what the bare slabs gain in DFT.", "check_against_measurements": {"summary": "The works were compared with published values for 30 pairs. The 6 pairs of solid elements, whose values rest on estimated surface energies, were 0.27 J/m² off (root mean square), but the 24 of a metal on a carbide, nitride or boride, mostly measured as liquid drops and then raised by 28% (the median by which the solid metals' calculated surface energies exceed their liquids' measured surface tensions), were 1.3 J/m² too high on average, and their differences hardly beat predicting none (1.15 against 1.26 J/m²). The work functions of 41 faces, nearly all of elements, were 0.31 eV off, and 0.11 eV too low on average. Works between other compounds, and the distance, are unchecked. About a fifth of the library was added after this comparison: most of its magnets, ordered alloys and semimetals, every crystal of over 24 atoms, and those with Pr, Nd or a noble gas.", "properties": {"work of separation": {"bar": "missed, with an error in a change of 1.18 J/m², against a bar of 0.45 and 1.44 for predicting no change", "least_change_taken_as_resolved": "1.45 J/m²"}, "contact potential": {"bar": "missed, with an error in a change of 0.41 eV, against a bar of 0.30 and 0.82 for predicting no change", "least_change_taken_as_resolved": "0.45 eV"}}}, "warnings": ["Nothing tests how far the two crystals would react in time, or whether this interface could be grown. Other faces, endings or oxygen contents can give very different values."], "caution": "Some of these results are doubtful; see the notes after them.", "substrate": {"formula": "Fe", "space_group": "Im-3m", "lattice_lengths_A": [2.855, 2.855, 2.855], "face": "(100)", "cells_in_the_ending": 1, "outer_planes_before_relaxing": "Fe, Fe at 1.4 Å, Fe at 2.9 Å", "bare_work_function_eV": 3.82}, "film": {"formula": "Cu6Sn5", "space_group": "C2/c", "lattice_lengths_A": [10.944, 7.237, 9.824], "face": "(110)", "cells_in_the_ending": 1, "outer_planes_before_relaxing": "Cu₂, Sn at 0.3 Å, Cu₂Sn₂ at 1.3 Å, Cu at 1.6 Å", "on_the_relaxed_bare_face": "each element's outermost atom lies at a depth of 0.0 Å for Sn and 0.1 Å for Cu", "note": "The lattice lengths are the unstrained crystal's, and the bare levels the strained film's.", "bare_work_function_eV": 4.44}, "fit": "1 cell of Cu₆Sn₅(110) on 8 of Fe(100), with [1-10] along [02-1], in 65.2 Å² and 116 atoms; the film is strained by +4.8% and −2.7% in the plane and −0.6% along its normal", "values": {"work_of_separation_J_per_m2": 2.89, "shortest_distance_across_A": 2.46, "contact_potential_eV": 0.62}, "standard_errors": {}, "definitions": {"work_of_separation_J_per_m2": "The energy to part the interface into two relaxed slabs, with the film still strained.", "shortest_distance_across_A": "The shortest distance between an atom of the substrate and one of the film.", "contact_potential_eV": "The film's work function less the substrate's, on the bare faces that join."}, "search": ["the learned potential PET-MAD, with D3's dispersion, relaxed 30 placings of 3 pairs of endings, and has a work of separation of 4.25 J/m² for this one", "Cu₆Sn₅ ends, before relaxing and in one cell of its face, in Cu₂, Sn at 0.3 Å, Cu₂Sn₂ at 1.3 Å, Cu at 1.6 Å", "the potential has no spin, and was given Cr in place of Fe", "in the search, ferromagnetic Fe kept its bulk's structure throughout"], "other_endings": ["in the same DFT with Cu₆Sn₅ ending in CuSn, Cu₂Sn₂ at 1.0 Å, Cu at 1.3 Å, Sn at 1.9 Å (the cut goes through a plane of Cu₂Sn, and leaves it partly filled, with CuSn), which ranks 0.17 J/m² behind: contact potential +0.60 eV and work of separation 2.75 J/m², with a bare work function of 4.42 eV for Cu₆Sn₅ and Cu–Fe nearest across (its joined cell's furthest atom, of Cu, moved 1.66 Å; less sure, for a rearranged joined cell)", "in the same DFT with Cu₆Sn₅ ending in Sn, CuSn at 0.7 Å, CuSn at 1.1 Å, Cu₂Sn₂ at 2.1 Å, which ranks 0.52 J/m² behind: contact potential +0.52 eV and work of separation 2.38 J/m², with a bare work function of 4.35 eV for Cu₆Sn₅ and Cu–Fe nearest across (its joined cell's furthest atom, of Cu, moved 2.00 Å; less sure, for a rearranged joined cell)"], "bonding": "shortest distance across 2.46 Å (Cu–Fe, the film's atom first); contacts within 1.17 times their covalent radii and 0.7 Å of both atoms' shortest: Cu–Fe 30.7 per nm² at 2.46–3.03 Å, Sn–Fe 27.6 per nm² at 2.59–3.14 Å", "structure": {"cell_A": [[2.855, 5.71, 0.0], [-8.565, 5.71, 0.0], [0.0, 0.0, 38.4]], "symbols": "Fe Fe Fe Fe Fe Fe Fe Fe Fe Fe Fe Fe Fe Fe Fe Fe Fe Fe Fe Fe Fe Fe Fe Fe Fe Fe Fe Fe Fe Fe Fe Fe Fe Fe Fe Fe Fe Fe Fe Fe Fe Fe Fe Fe Fe Fe Fe Fe Fe Fe Fe Fe Fe Fe Fe Fe Fe Fe Fe Fe Fe Fe Fe Fe Fe Fe Fe Fe Fe Fe Fe Fe Sn Sn Cu Cu Sn Sn Sn Cu Cu Cu Sn Cu Cu Sn Cu Cu Cu Sn Sn Sn Cu Cu Sn Sn Cu Cu Sn Sn Sn Cu Cu Cu Sn Cu Cu Sn Cu Cu Cu Sn Sn Sn Cu Cu", "substrate_atoms": 72, "positions_from_the_learned_potential_A": [[-5.71, 5.71, 7.3], [-4.28, 7.14, 8.73], [-5.71, 5.71, 10.16], [-4.28, 7.14, 11.59], [-5.71, 5.71, 13.01], [-4.28, 7.14, 14.44], [-5.71, 5.71, 15.87], [-4.28, 7.14, 17.3], [-5.71, 5.71, 18.72], [-5.71, 8.56, 7.3], [-4.28, 9.99, 8.73], [-5.71, 8.56, 10.16], [-4.28, 9.99, 11.59], [-5.71, 8.56, 13.01], [-4.28, 9.99, 14.44], [-5.71, 8.56, 15.87], [-4.28, 9.99, 17.3], [-5.71, 8.56, 18.72], [-2.86, 2.86, 7.3], [-1.43, 4.28, 8.73], [-2.86, 2.86, 10.16], [-1.43, 4.28, 11.59], [-2.86, 2.86, 13.01], [-1.43, 4.28, 14.44], [-2.86, 2.86, 15.87], [-1.43, 4.28, 17.3], [-2.86, 2.86, 18.72], [-2.86, 5.71, 7.3], [-1.43, 7.14, 8.73], [-2.86, 5.71, 10.16], [-1.43, 7.14, 11.59], [-2.86, 5.71, 13.01], [-1.43, 7.14, 14.44], [-2.86, 5.71, 15.87], [-1.43, 7.14, 17.3], [-2.86, 5.71, 18.72], [-2.86, 8.56, 7.3], [-4.28, 4.28, 8.73], [-2.86, 8.56, 10.16], [-4.28, 4.28, 11.59], [-2.86, 8.56, 13.01], [-4.28, 4.28, 14.44], [-2.86, 8.56, 15.87], [-4.28, 4.28, 17.3], [-2.86, 8.56, 18.72], [0.0, 0.0, 7.3], [-7.14, 7.14, 8.73], [0.0, 0.0, 10.16], [-7.14, 7.14, 11.59], [0.0, 0.0, 13.01], [-7.14, 7.14, 14.44], [0.0, 0.0, 15.87], [-7.14, 7.14, 17.3], [0.0, 0.0, 18.72], [0.0, 2.86, 7.3], [1.43, 4.28, 8.73], [0.0, 2.86, 10.16], [1.43, 4.28, 11.59], [0.0, 2.86, 13.01], [1.43, 4.28, 14.44], [0.0, 2.86, 15.87], [1.43, 4.28, 17.3], [0.0, 2.86, 18.72], [0.0, 5.71, 7.3], [-1.43, 1.43, 8.73], [0.0, 5.71, 10.16], [-1.43, 1.43, 11.59], [0.0, 5.71, 13.01], [-1.43, 1.43, 14.44], [0.0, 5.71, 15.87], [-1.43, 1.43, 17.3], [0.0, 5.71, 18.72], [-5.47, 9.56, 31.1], [-6.23, 6.32, 30.71], [0.62, 4.77, 30.18], [-3.81, 7.57, 30.13], [-4.23, 3.0, 30.15], [-1.76, 5.7, 29.53], [0.12, 2.37, 29.42], [0.55, 7.02, 29.09], [-3.71, 9.83, 29.05], [-4.34, 5.43, 28.99], [2.34, 4.91, 28.3], [-2.56, 3.54, 28.03], [-6.81, 6.35, 27.96], [-4.59, 7.75, 27.59], [-0.79, 1.58, 27.02], [1.42, 2.85, 26.86], [-2.8, 5.69, 26.84], [-5.11, 4.27, 26.82], [-0.59, 7.1, 26.64], [-0.94, 3.95, 25.82], [1.43, 5.13, 25.76], [-2.96, 7.84, 25.49], [-7.49, 6.29, 25.34], [-5.59, 8.78, 24.7], [-1.7, 1.69, 24.59], [-5.93, 4.27, 24.22], [-3.62, 5.49, 24.33], [-4.01, 2.68, 22.89], [0.58, 5.31, 23.11], [-1.67, 3.84, 23.27], [-5.87, 6.39, 22.9], [-3.77, 7.83, 23.09], [0.27, 2.11, 22.7], [-2.18, 6.05, 22.29], [-5.94, 8.7, 21.97], [-4.19, 10.16, 20.67], [1.38, 4.26, 20.3], [-5.16, 10.81, 23.03], [-1.4, 7.27, 20.31], [-4.27, 6.99, 20.64], [-1.45, 4.34, 20.55], [-1.48, 1.28, 20.53], [-7.14, 7.18, 20.34], [-4.29, 4.2, 20.3]], "relaxed_positions_A": [[-5.71, 5.71, 7.3], [-4.28, 7.14, 8.73], [-5.71, 5.71, 10.16], [-4.28, 7.14, 11.59], [-5.71, 5.71, 13.01], [-4.28, 7.14, 14.43], [-5.71, 5.72, 15.86], [-4.32, 7.16, 17.28], [-5.74, 5.7, 18.75], [-5.71, 8.56, 7.3], [-4.28, 9.99, 8.73], [-5.71, 8.56, 10.16], [-4.28, 9.99, 11.59], [-5.71, 8.56, 13.01], [-4.28, 9.99, 14.43], [-5.72, 8.56, 15.85], [-4.26, 9.98, 17.22], [-5.6, 8.65, 18.87], [-2.86, 2.86, 7.3], [-1.43, 4.28, 8.73], [-2.86, 2.86, 10.16], [-1.43, 4.28, 11.59], [-2.86, 2.86, 13.01], [-1.43, 4.28, 14.44], [-2.86, 2.83, 15.88], [-1.45, 4.27, 17.29], [-2.9, 2.86, 18.64], [-2.86, 5.71, 7.3], [-1.43, 7.14, 8.73], [-2.86, 5.71, 10.16], [-1.43, 7.14, 11.59], [-2.86, 5.71, 13.01], [-1.43, 7.13, 14.43], [-2.87, 5.71, 15.88], [-1.46, 7.15, 17.32], [-2.97, 5.8, 18.69], [-2.86, 8.56, 7.3], [-4.28, 4.28, 8.73], [-2.86, 8.56, 10.16], [-4.28, 4.28, 11.59], [-2.86, 8.56, 13.01], [-4.28, 4.28, 14.43], [-2.84, 8.55, 15.86], [-4.31, 4.28, 17.31], [-3.03, 8.61, 18.76], [0.0, 0.0, 7.3], [-7.14, 7.14, 8.73], [0.0, 0.0, 10.16], [-7.14, 7.14, 11.59], [0.0, 0.0, 13.01], [-7.14, 7.14, 14.43], [0.0, 0.01, 15.87], [-7.1, 7.15, 17.33], [0.19, -0.15, 18.71], [0.0, 2.86, 7.3], [1.43, 4.28, 8.73], [0.0, 2.86, 10.16], [1.43, 4.28, 11.59], [0.0, 2.86, 13.01], [1.42, 4.29, 14.44], [-0.0, 2.85, 15.89], [1.47, 4.27, 17.3], [0.1, 2.91, 18.69], [0.0, 5.71, 7.3], [-1.43, 1.43, 8.73], [0.0, 5.71, 10.16], [-1.43, 1.43, 11.59], [0.0, 5.71, 13.01], [-1.43, 1.43, 14.44], [-0.0, 5.71, 15.88], [-1.4, 1.4, 17.32], [-0.04, 5.64, 18.62], [-5.52, 9.59, 31.09], [-6.28, 6.35, 30.69], [0.57, 4.8, 30.17], [-3.87, 7.6, 30.12], [-4.28, 3.03, 30.13], [-1.81, 5.73, 29.51], [0.07, 2.4, 29.41], [0.49, 7.05, 29.08], [-3.77, 9.85, 29.04], [-4.39, 5.45, 28.98], [2.29, 4.93, 28.29], [-2.61, 3.57, 28.02], [-6.86, 6.37, 27.95], [-4.64, 7.78, 27.57], [-0.84, 1.6, 27.01], [1.37, 2.88, 26.85], [-2.85, 5.72, 26.83], [-5.17, 4.3, 26.81], [-0.64, 7.13, 26.63], [-1.0, 3.97, 25.81], [1.38, 5.16, 25.75], [-3.01, 7.86, 25.48], [-7.54, 6.31, 25.33], [-5.69, 8.76, 24.69], [-1.75, 1.68, 24.54], [-6.02, 4.29, 24.17], [-3.67, 5.49, 24.31], [-4.1, 2.78, 22.69], [0.44, 5.35, 22.99], [-1.77, 3.85, 23.28], [-6.06, 6.46, 22.94], [-3.83, 7.82, 23.12], [0.15, 2.18, 22.58], [-2.17, 6.08, 22.25], [-5.95, 8.75, 21.97], [-4.06, 10.23, 20.93], [1.37, 4.29, 20.33], [-5.39, 10.88, 23.12], [-1.44, 7.25, 20.18], [-4.31, 6.93, 20.72], [-1.53, 4.35, 20.43], [-1.42, 1.27, 20.27], [-7.11, 7.22, 20.32], [-4.31, 4.17, 20.23]], "largest_force_eV_per_A": 0.066}, "notes_on_the_results": {"warnings": ["The joined cell has rearranged, moving an atom of Cu in Cu₆Sn₅ by 2.5 Å, and another search could end elsewhere.", "Alone, the slab of Cu₆Sn₅ has rearranged, moving an atom of Cu by 2.9 Å. Its bare levels are that slab's, and the work is measured against it."]}, "run_times": ["structure search with the learned potential PET-MAD and D3 (116 atoms): 312 s on 16 vCPUs (AMD EPYC).", "r²SCAN+rVV10 relaxation of a slab in our DFT code, 8 runs (44 to 116 atoms): 45 to 3,643 s each on 16 vCPUs (AMD EPYC, Intel Xeon).", "r²SCAN+rVV10 single point of a slab in our DFT code, 3 runs (116 atoms): 480 to 958 s each on 60 vCPUs (AMD EPYC).", "r²SCAN+rVV10 single point of a slab in our DFT code, 4 runs (44 to 72 atoms): 53 to 115 s each on 16 vCPUs (AMD EPYC)."]}